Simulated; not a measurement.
{"formula": "Sc2Ni4GaSi3", "space_group": "P-4m2", "property": "orbital make-up of the electronic states", "method": {"name": "r²SCAN, with Löwdin's projections of the states", "program": "our DFT code", "known_error": "In our tests on 61 crystals, our DFT code and VASP agreed within 0.05 eV on a centre and 1 point on a share nine times in ten, but another choice of orbitals often changes a share by 10 to 60% of itself, and typically moves a centre by 0.1 eV, or by 0.3 for an early metal's d and 0.7 for a metal's p."}, "notes": ["Our DFT code projects the states on free atoms' orbitals, made orthogonal by Löwdin's method, and our own script averages over energy, so counts and shares are approximate.", "A shell's centre is the mean energy of the middle 80% of its filled states, over all its element's atoms, and its marks are the means around their 10% and 90% points. Its count includes its share of the bonds, so a formally empty shell has one too.", "Energies are from the Fermi level, and states are counted down to −12 eV, or −17 for Sc 3d, Ga 4s, Ga 4p and Si 3p. A shell may have gaps between its marks, so its centre is a mean and needn't be a level. Weight in a distant band can pull a mark far out, and the centre too.", "Densities of states are of both spins, and are converged to about 5%, except beside narrow peaks and in dips. Those at the Fermi level are averaged over about 0.1 eV, so beside a steep edge they take in its tail.", "The rest of the states lies in shells that aren't named, such as most elements' outer s, or in no orbital, as between the atoms. Most metals' empty p shells aren't projected on, so their neighbours' counts and shares take in part of that weight.", "The d shell of Sc is wide enough to take in part of the neighbours' states, so its weight in the filled states and at the Fermi level can be too high."], "structure": {"cell": {"a": 3.812, "c": 9.575}, "sites": [["Sc", "2g", 0, 0.5, 0.2477], ["Ni", "1a", 0, 0, 0], ["Ni", "1b", 0.5, 0.5, 0], ["Ni", "2g", 0, 0.5, 0.6395], ["Ga", "1c", 0.5, 0.5, 0.5], ["Si", "1d", 0, 0, 0.5], ["Si", "2g", 0, 0.5, 0.869]], "relaxed_in": "r²SCAN", "starting_structure": "a calculated one from the Alexandria database"}, "values": {"filled_shells": {"Sc 3d": {"electrons_per_atom": 1.9, "centre_eV": -2.21, "lower_mark_eV": -6.5, "upper_mark_eV": -0.3}, "Ni 3d": {"electrons_per_atom": 8.9, "centre_eV": -2.45, "lower_mark_eV": -4.0, "upper_mark_eV": -1.1}, "Ga 4s": {"electrons_per_atom": 1.2, "centre_eV": -7.38, "lower_mark_eV": -11.0, "upper_mark_eV": -2.9}, "Ga 4p": {"electrons_per_atom": 2.5, "centre_eV": -4.08, "lower_mark_eV": -9.5, "upper_mark_eV": -0.7}, "Si 3p": {"electrons_per_atom": 3.1, "centre_eV": -3.76, "lower_mark_eV": -6.4, "upper_mark_eV": -0.9}}, "states_at_the_fermi_level_per_eV_per_atom": 0.56, "mean_states_per_eV_per_atom_in_ranges_from_the_fermi_level": {"−1.5 to 0 eV": 0.61, "−0.3 to 0 eV": 0.61, "0 to 0.3 eV": 0.53, "0 to 1.5 eV": 0.4}, "shares_at_the_fermi_level_percent": {"Ni 3d": 41, "Sc 3d": 27, "Si 3p": 19, "Ga 4p": 5, "Ga 4s": 1, "the rest": 8}, "states_at_the_fermi_level_per_eV_per_atom_of_its_element": {"Sc 3d": 0.76, "Ni 3d": 0.57, "Ga 4s": 0.03, "Ga 4p": 0.29, "Si 3p": 0.35}}, "ground_state": {"method": "r²SCAN", "program": "our DFT code", "energy_above_hull_meV_per_atom": 22, "magnetic_order": "none"}, "notes_on_the_results": {"notes": ["Within 1.5 eV of the Fermi level the density of states, per eV and atom and averaged over about 0.1 eV, is highest (0.75) at −0.70 eV. Within 1.5 eV of the Fermi level it is lowest (0.29) at +1.40 eV."]}, "run_times": {"this_property": ["Our DFT code, r²SCAN single point with density of states (10 atoms, 324 k-points, 2,023-point k-mesh for the density of states): 26 s on 16 vCPUs (AMD EPYC)."]}}